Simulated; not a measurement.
{"property": "how strain changes a hop's barrier", "host": "rutile GeO2", "formula": "GeO2", "defect": "W on a site of Ge paired with a vacancy of Ge", "symbol": "W_Ge–v_Ge", "method": "Plane-wave PAW DFT, in a supercell of 144 sites with one k-point away from Γ, Gaussian smearing of 0.01 eV and no symmetry, at 0 K and without vibrations, dispersion or spin–orbit coupling. The starts are the lowest form and the highest saddle of the lowest path for long-range travel that a search with elastic bands had found in r²SCAN, without strain and with an older build. That path keeps the vacancy within 5.2 Å of the guest. r²SCAN relaxed the atoms to 0.005 eV/Å without strain, and to 0.01 at each strain of the series. The saddle, to twice those forces, came from a minimum-mode search that tested its curvature and order once but not its ends, and was mostly followed by relaxations across that mode and our own Newton steps along it. HSE06 and PBEsol each moved the atoms again, without strain. Each method has its own lattice and elastic constants, and its cutoff's middle is 570 eV in r²SCAN, 510 eV in HSE06 and 510 eV in PBEsol. Each relaxed cell was searched for lower electronic states. A strained one starts from the unstrained structure and magnetic order, so another form may come lower under strain. Dipoles come from the stress less the perfect supercell's, averaged over the defect's own symmetry. Charged formation energies have Kumagai and Oba's correction, with r²SCAN's static permittivity and its slope in the strain. Their dipoles take the band edge's own slope, in place of the program's estimated offset. A barrier is a plain difference of energies.", "known_error": "This kind missed its check against measurements. The main methods missed five measured migration volumes, all small, by 93% of their mean size on average. Only one was in a host with a gap, germanium, where r²SCAN has the right sign but over twice the size. No saddle's anisotropy was checked. A migration volume can depend on the supercell's size, mostly in oxides and Ge. In r²SCAN a larger supercell changed 13 of 77 migration volumes by over 10% and 0.5 Å³, with a median of 19% among those. Ten of them were among the 32 in oxides, and two among the five in Ge.", "definitions": "Strain and stress are positive in tension. The conventional cell's a lies along x and its b in the plane of x and y, and tensors are listed as xx, yy, zz, yz, xz and xy. The elastic dipole is minus the formation energy's slope in the strain, with the atoms' chemical potentials fixed. The relaxation volume is that energy's slope in the pressure, where 1 Å³ is 6.24 meV/GPa. It's the crystal's change of volume at a fixed number of sites. An atom's listed neighbours are only its nearest, and may leave out bonds that are over about a tenth longer. So these volumes and the series leave out the new site that a vacancy's atom may take elsewhere, which its formation volume and enthalpy would include. A charged defect's values depend on where its electrons go, and have the Fermi level tied to the valence band's top unless they name the conduction band. Where a strain splits either edge, dipoles and slopes take its mean. The barrier is the saddle's energy over the lowest form's, which needn't lie beside it, and leaves out the defect's formation. The migration dipole is the saddle's less the mean over the lowest form's orientations, and a positive migration volume means that pressure raises the barrier. Under biaxial strain the crystal is a film on the named plane with a free face, and under uniaxial stress a bar along the named direction with free sides, both by linear elasticity.", "notes": ["This charge needn't be the stable one at a given Fermi level.", "Without strain, one such path runs only along one line, or any equivalent one, and the search found none as low that spreads further."], "host_crystal": {"space_group": "P4_2/mnm", "a_b_c_Å": {"r²SCAN": [4.412, 4.412, 2.87], "HSE06": [4.408, 4.408, 2.861], "PBEsol": [4.428, 4.428, 2.884]}, "volume_per_atom_Å3": {"r²SCAN": 9.31, "HSE06": 9.27, "PBEsol": 9.42}, "bulk_modulus_GPa": {"r²SCAN": 241, "HSE06": 244, "PBEsol": 220}, "elastic_constants_in_r²SCAN_GPa": {"C11": 324, "C12": 181, "C13": 177, "C33": 581, "C44": 157, "C66": 259}, "band_gap_eV": {"r²SCAN": 2.5, "HSE06": 3.85, "PBEsol": 1.58}, "gap_under_pressure_meV_per_GPa": {"r²SCAN": 51.4, "HSE06": 52.8, "PBEsol": 51.4}}, "lowest_form": {"charge": -2, "net_spin_μB": 0, "structure_in_r²SCAN": {"point_group_within_0.1_Å": "mm2", "in_words": "One W has 2 O at 1.76 Å and 4 O at 1.94 to 2.05 Å, and lies 0.24 Å from a site of Ge, which in the perfect crystal has 6 neighbours at a mean 1.89 Å. A site of Ge, which in the perfect crystal has 6 neighbours at a mean 1.89 Å, is empty, with 6 O at 1.97 to 2.03 Å from its middle.", "nearest_atoms_Å": ["W 0.00 0.00 -1.32", "O -0.96 0.96 -0.20", "O 0.96 -0.96 -0.20", "O -1.37 -1.37 -1.53", "O 1.37 1.37 -1.53", "O 0.91 -0.91 2.81", "O -0.91 0.91 2.81", "O -1.42 -1.42 1.29", "O 1.42 1.42 1.29", "O -0.85 0.85 -2.97", "O 0.85 -0.85 -2.97"]}, "Bader_charges_and_volumes_in_r²SCAN": "W +3.14 e and 8.6 Å³; the perfect host's Ge +2.61 e and 5.9 Å³; the perfect host's O -1.31 e and 11.0 Å³", "elastic_dipole_eV": {"r²SCAN": [18.7, 18.7, 6.4, 0.0, 0.0, -0.1], "HSE06": [19.3, 19.3, 7.2, 0.0, 0.0, 0.0], "PBEsol": [16.8, 16.8, 5.4, 0.0, 0.0, 0.0]}, "relaxation_volume_Å3": {"r²SCAN": 11.2, "HSE06": 11.5, "PBEsol": 11.0}, "relaxation_volume_with_the_Fermi_level_at_the_conduction_band_Å3": {"r²SCAN": -5.3, "HSE06": -5.4, "PBEsol": -5.5}}, "saddle": {"charge": -2, "net_spin_μB": 0, "structure_in_r²SCAN": {"point_group_within_0.1_Å": "m", "in_words": "One W has 6 O at 1.75 to 2.00 Å, and lies 0.19 Å from a site of Ge, which in the perfect crystal has 6 neighbours at a mean 1.89 Å. One Ge lies between the sites, with 3 O at 1.63 to 1.73 Å. A site of Ge, which in the perfect crystal has 6 neighbours at a mean 1.89 Å, is empty, with 5 O at 1.88 to 2.00 Å and 1 O at 2.15 Å from its middle. A site of Ge, which in the perfect crystal has 6 neighbours at a mean 1.89 Å, is empty, with 6 O at 1.92 to 2.03 Å from its middle. The host's other largest moves are Ge by 0.31 Å.", "nearest_atoms_Å": ["W 1.06 -1.06 -1.64", "Ge -0.71 0.71 0.66", "O 0.14 -0.14 -0.44", "O -2.28 0.48 1.34", "O -0.48 2.28 1.34", "O 1.94 -1.94 -0.40", "O 1.79 -1.79 2.65", "O 1.85 -1.85 -3.18", "O -0.35 2.13 -1.68", "O -2.13 0.35 -1.68", "O -2.65 2.65 -0.17", "O -0.41 -2.32 -1.68", "O 2.32 0.41 -1.68", "O -0.51 -2.30 1.17", "O 2.30 0.51 1.17", "O 0.13 -0.13 -3.15", "O -0.12 0.12 2.54", "Ge -1.40 1.40 2.90"]}, "Bader_charges_and_volumes_in_r²SCAN": "W +3.20 e and 8.2 Å³; Ge +2.54 e and 7.4 Å³", "elastic_dipole_eV": {"r²SCAN": [29.8, 29.8, 20.4, 9.9, -9.9, -3.9], "HSE06": [30.7, 30.7, 21.2, 9.9, -9.9, -3.9], "PBEsol": [27.0, 27.0, 18.0, 9.2, -9.2, -4.3]}, "relaxation_volume_Å3": {"r²SCAN": 18.9, "HSE06": 19.3, "PBEsol": 18.6}, "relaxation_volume_with_the_Fermi_level_at_the_conduction_band_Å3": {"r²SCAN": 2.4, "HSE06": 2.4, "PBEsol": 2.2}}, "hop": {"largest_moves_between_its_ends": "Ge by (0.9, -1.8, 1.4) Å", "barrier_eV": {"r²SCAN": 4.62, "HSE06": 4.63, "PBEsol": 4.32}, "migration_dipole_eV": {"r²SCAN": [11.1, 11.1, 14.0, 9.9, -9.9, -3.9], "HSE06": [11.4, 11.4, 14.0, 9.9, -9.9, -3.9], "PBEsol": [10.2, 10.2, 12.6, 9.2, -9.2, -4.3]}, "migration_volume_Å3": {"r²SCAN": 7.7, "HSE06": 7.7, "PBEsol": 7.7}, "slopes_of_the_barrier": {"meV_per_%_of_biaxial_strain": {"(0 0 1)": {"r²SCAN": -136, "HSE06": -143, "PBEsol": -125}}, "meV_per_%_of_strain_under_uniaxial_stress": {"[1 0 0]": {"r²SCAN": -36, "HSE06": -39, "PBEsol": -31}}}, "classical_rates_with_an_assumed_prefactor_of_1e13_per_s": {"at_400_°C": {"log10_of_hops_per_s": {"r²SCAN": -21.6, "HSE06": -21.7, "PBEsol": -19.3}, "factor_at_1_GPa_of_pressure": {"r²SCAN": 0.44, "HSE06": 0.43, "PBEsol": 0.44}, "range_of_the_methods_in_decades": 2.4}}}, "agreement_of_the_methods": "Each of the defect's volumes and slopes has 3 methods. Of the 7 that aren't close to zero, they agree on every sign, and their range is a median 5% of the largest size.", "series_in_r²SCAN": {"hydrostatic_pressure": {"volume_change_%": [-1.5, 0.0, 1.5], "pressure_GPa": [3.79, 0.0, -3.44], "lowest_form": {"mean_distance_from_W_to_its_4_nearest_O_Å": [1.843, 1.85, 1.858], "mean_distance_from_an_empty_site_of_Ge_to_its_neighbours_Å": [1.979, 2.001, 2.022]}, "saddle": {"mean_distance_from_W_to_its_5_nearest_O_Å": [1.857, 1.864, 1.87], "mean_distance_from_an_empty_site_of_Ge_to_its_neighbours_less_any_that_has_left_its_site_Å": [1.97, 1.986, 2.002]}, "barrier_eV": [4.795, 4.623, 4.448]}, "biaxial_strain_on_(0 0 1)": {"strain_%": [-2.0, -1.0, 0.0, 1.0, 2.0], "stress_GPa": [-8.91, -4.21, 0.0, 3.72, 6.98], "volume_change_per_unit_strain": 1.39, "lowest_form": {"mean_distance_from_W_to_its_4_nearest_O_Å": [1.832, 1.841, 1.85, 1.86, 1.87], "mean_distance_from_an_empty_site_of_Ge_to_its_neighbours_Å": [1.968, 1.985, 2.001, 2.016, 2.029]}, "saddle": {"mean_distance_from_W_to_its_5_nearest_O_Å": [1.851, 1.857, 1.864, 1.87, 1.877], "mean_distance_from_an_empty_site_of_Ge_to_its_neighbours_less_any_that_has_left_its_site_Å": [1.964, 1.975, 1.986, 1.996, 2.006]}, "barrier_eV": [4.859, 4.751, 4.623, 4.479, 4.316]}, "uniaxial_stress_along_[1 0 0]": {"strain_%": [-1.0, 0.0, 1.0], "stress_GPa": [-2.09, 0.0, 2.06], "volume_change_per_unit_strain": 0.37, "lowest_form": {"mean_distance_from_W_to_its_4_nearest_O_Å": [1.848, 1.85, 1.853], "mean_distance_from_an_empty_site_of_Ge_to_its_neighbours_Å": [1.997, 2.001, 2.005]}, "saddle": {"mean_distance_from_W_to_its_5_nearest_O_Å": [1.863, 1.864, 1.866], "mean_distance_from_an_empty_site_of_Ge_to_its_neighbours_less_any_that_has_left_its_site_Å": [1.984, 1.986, 1.989]}, "barrier_eV": [4.647, 4.623, 4.576]}}, "run_times": ["r²SCAN relaxation and search for lower states of the perfect supercell, in the DFT code (144 atoms): 155 s on 8 vCPUs (Intel Xeon).", "r²SCAN relaxation and search for lower states, in the DFT code (143 atoms): 182 s on 8 vCPUs (AMD EPYC 9755).", "r²SCAN relaxations and searches for lower states under strain of the perfect supercell, in the DFT code, 3 runs (144 atoms): 259 to 333 s each on 8 vCPUs (AMD EPYC).", "r²SCAN relaxations and searches for lower states under strain, in the DFT code (143 atoms): 1,645 s on 8 vCPUs (AMD EPYC 9755).", "r²SCAN saddle search and search for lower states, in the DFT code (143 atoms): 856 s on 8 vCPUs (AMD EPYC 9755).", "r²SCAN saddle searches and searches for lower states under strain, in the DFT code (143 atoms): 1,707 s on 8 vCPUs (AMD EPYC 9755).", "HSE06 relaxation and search for lower states of the perfect supercell, in the DFT code (144 atoms): 21 s on one H200.", "HSE06 relaxation and search for lower states, in the DFT code (143 atoms): 26 s on one H100.", "HSE06 saddle search and search for lower states, in the DFT code (143 atoms): 29 s on one H100.", "PBEsol relaxation and search for lower states of the perfect supercell, in the DFT code (144 atoms): 51 s on 8 vCPUs (AMD EPYC).", "PBEsol relaxation and search for lower states, in the DFT code (143 atoms): 88 s on 8 vCPUs (AMD EPYC 9755).", "PBEsol saddle search and search for lower states, in the DFT code (143 atoms): 118 s on 8 vCPUs (AMD EPYC 9755)."]}